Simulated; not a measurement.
{"fragment": "SiCl2N(CH3)2", "formula": "SiC2H6NCl2", "face": "hexagonal MoSi₂(10-11)", "about": "Part of a network of reactions for the thermal atomic layer deposition of MoSi2 on itself. The slab was cut from the crystal at rev-vdW-DF2's lattice (a = 4.612, c = 6.600 Å), and is 6.8 Å thick, with its lowest 45% of atoms held and Si outermost. In rev-vdW-DF2 it had the lowest surface energy, by only 0.7%, of 24 endings of 6 low-index faces that aren't polar, each in its smallest cell, at chemical potentials midway between those of the film's equilibria with its two neighbouring solids. In rev-vdW-DF2's tests of this slab with Cl, CO and an adatom, a finer k-mesh than the energies' moved an energy of adsorption by up to 0.02 eV (1.5%), a wider cell (where the site was the same) by 0.02 eV (1.3%), and more held layers by 0.03 eV (2.0%), where the percentages are of those energies' mean size. The solid MoSi2 of a cycle's reactions is the usual form, against which this one's static energy is +0.028 eV an atom in rev-vdW-DF2. The film is taken to be this form of the crystal, though it may grow in another, or be amorphous.", "method": "Plane-wave PAW DFT. rev-vdW-DF2 made the structures and vibrations, from starts that learned potentials proposed, and r²SCAN+rVV10, optB88-vdW and RPBE are single points on those structures. optB88-vdW is close kin to rev-vdW-DF2, so their agreement shows little, and RPBE has no dispersion, so it binds large fragments too weakly. A star marks what is adsorbed. Each fragment is alone in its cell on a clean face, where a film that grows is crowded and rough. Energies are electronic, with no zero-point energy unless they say so. The slab is Mo18Si42, with its lowest 27 atoms held, in a cell of 1.07 nm² by 25 Å, with a dipole correction. Its k-mesh is 2×2 shifted for structures and 3×3 for energies, which are extrapolated from a Gaussian smearing of 0.2 eV. Each energy had a search for lower electronic states. rev-vdW-DF2's also tested for a magnet, and the other methods have spin only where it found one. Free molecules and solids were relaxed in rev-vdW-DF2 too, in cells and meshes of their own, and each method has one cutoff for them and the slab. Atoms count as bonded within 1.22 times the sum of their covalent radii plus 0.1 Å, and hollows of different stacking aren't told apart. Wavenumbers are with the slab held still, so by the reduced mass the stretch of a bond to one of its atoms is too low, by up to about half where that atom is much the lighter.", "search": "The learned potential PET-MAD relaxed 112 starts, which were made by docking it at random sites. It then tried 96 changes to the lowest. Another learned potential relaxed 144 more starts. DFT relaxed 5 of the proposed structures.", "known_errors": ["Against 9 binding energies of H, O and small molecules on Ru, Rh and Ir, derived from measurements, the mean absolute error was 0.33 eV (29% of the mean size) in rev-vdW-DF2, 0.49 (43%) in r²SCAN+rVV10, 0.33 (29%) in optB88-vdW and 0.29 (25%) in RPBE. In rev-vdW-DF2, all of them were too strong. RPBE's error is mostly that of NH₃ and two alkanes, which it binds too weakly or not at all. In rev-vdW-DF2, 7 differences between them of over 0.2 eV (0.61 on average) were 25% off, and 100% had the right sign. So rev-vdW-DF2 missed our pass mark (0.2 eV and 25%, with differences under 50% off and 85% right in sign). Trends between faces are barely tested. No measured case had a halogen, a precursor or a large ligand, or was on Mo or a compound.", "A random 75 early fragments were searched again, about three times as hard and from another seed. In rev-vdW-DF2 that found a state over 0.1 eV lower (3% of a mean formation energy) in 6 of them, by at most 0.8 eV. The larger ones among them had had about 50 to 65 starts on PET-MAD, where later ones have 112."], "first_starts_that_became_something_else_on_PET-MAD": {"SiClN(CH3)2* + Cl*": 32}, "formation_energy_eV": {"reaction": "2 CH4(g) + NH3(g) + SiH4(g) + 2 HCl(g) → SiCl2N(CH3)2* + 5.5 H2(g)", "rev-vdW-DF2": -1.63, "r²SCAN+rVV10": -1.53, "optB88-vdW": -1.68, "RPBE": 0.55, "range": "2.23 eV, 165% of their mean size (0.15 eV without RPBE)", "signs": "differ, but only by RPBE's"}, "in_rev-vdW-DF2": {"bonded": "N to 1 Si; Si to 1 Mo and 1 Si", "bonds_to_the_slab_Å": {"N5–Si(s)": [2.02], "Si10–Mo(s)": [2.5], "Si10–Si(s)": [2.75]}, "own_bonds_Å": {"C1–N5": 1.49, "N5–C6": 1.49, "N5–Si10": 1.94, "Si10–Cl11": 2.14, "Si10–Cl12": 2.11}, "bader_charge_e": -0.5, "bader_charges_e": {"C1": 0.28, "N5": -1.45, "C6": 0.26, "Si10": 1.71, "Cl11": -0.74, "Cl12": -0.74}, "work_function_eV": {"clean": 5.07, "with_it": 4.68}, "d_band_centre_of_the_bonded_atoms_when_clean_eV": -0.1, "largest_move_of_a_slab_atom_Å": 0.23, "wavenumbers_cm-1": "43 69 92 123 135 183 184 216 222 234 241 303 360 379 441 468 504 527 866 983 1067 1082 1137 1187 1381 1412 1413 1421 1438 1445 2929 2933 2998 3007 3021 3051", "poses_and_their_eV_above_it_on_the_structures_mesh": [["N to 1 Si; Si to 1 Mo and 1 Si", 0.0], ["N to 1 Si; Si to 1 Mo and 1 Si", 0.16], ["N to 1 Si; Si to 1 Mo and 1 Si", 0.21], ["N to 1 Si; Si to 1 Si", 0.34]], "structure_Å": "C1 0.00 0.00 2.47; H2 1.10 -0.03 2.42; H3 -0.31 0.22 3.51; H4 -0.41 -0.97 2.19; N5 -0.51 1.08 1.59; C6 0.15 2.33 2.10; H7 -0.14 2.49 3.14; H8 1.24 2.20 2.02; H9 -0.14 3.20 1.51; Si10 -2.43 1.16 1.33; Cl11 -2.96 -0.67 2.30; Cl12 -3.02 2.48 2.86; Si(s) -0.32 0.87 -0.42; Mo(s) -2.79 1.61 -1.11"}, "run_times": ["a search for a fragment's poses with the learned potential PET-MAD (72 atoms): 406 s on 16 vCPUs (AMD EPYC).", "relaxations with a learned potential, and not DFT (72 atoms): 25 s on one shared H100.", "rev-vdW-DF2 relaxation of a slab, 6 runs (60 to 72 atoms): 35 to 185 s each on 16 vCPUs (AMD EPYC, Intel Xeon).", "rev-vdW-DF2 single point on a slab, with a search for lower electronic states, 3 runs (60 to 72 atoms): 21 to 379 s each on 16 vCPUs (AMD EPYC, Intel Xeon).", "r²SCAN+rVV10 single point on a slab, with a search for lower electronic states, 2 runs (60 to 72 atoms): 94 to 123 s each on 16 vCPUs (Intel Xeon).", "optB88-vdW single point on a slab, with a search for lower electronic states, 2 runs (60 to 72 atoms): 30 to 38 s each on 16 vCPUs (AMD EPYC, Intel Xeon).", "RPBE single point on a slab, with a search for lower electronic states, 2 runs (60 to 72 atoms): 21 to 33 s each on 16 vCPUs (AMD EPYC, Intel Xeon).", "rev-vdW-DF2 force constants of an adsorbate by finite differences in the DFT code, 2 runs (72 atoms): 458 to 766 s each on 16 vCPUs (AMD EPYC, Intel Xeon)."]}